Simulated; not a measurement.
{"formula": "LaPdBi", "space_group": "F-43m", "property": "cell", "units": {"volume": "Å³ per atom", "a": "Å"}, "notes": ["A calculated cell leaves out zero-point and thermal expansion, unless its method names them.", "The starting structure is a calculated one from the Materials Project, with 3 atoms in the primitive cell.", "A method without structure_from relaxed the crystal itself. Its time sums all of its runs on this crystal, with any search of magnetic orders. A method with structure_from starts from that ground state, whose runs its time leaves out, and so does one with relaxed_again_from, which then relaxes the crystal by its own method. Runs on elements and free atoms, which many crystals share, are mostly left out too. Machines differ, so like runs' times can differ severalfold. K-points are counted before symmetry."], "calculated": {"the local density approximation": [{"method": "LDA", "program": "our DFT code", "values": {"volume": 26.02, "a": 6.784}, "vCPU_hours": 0.071, "longest_run": "Our DFT code, LDA single point with band energies (3 atoms, 7×7×7 k-mesh, bands at 69 k-points): 15 s on 4 vCPUs (Intel Xeon)"}], "GGAs": [{"method": "AM05", "program": "VASP 6.6.1", "values": {"volume": 26.74, "a": 6.846}}, {"method": "BLYP", "program": "our DFT code", "values": {"volume": 29.86, "a": 7.103}, "vCPU_hours": 0.12, "longest_run": "Our DFT code, BLYP relaxation (3 atoms, 13×13×13 k-mesh, 3 steps): 23 s on 4 vCPUs (AMD EPYC)"}, {"method": "PBE", "program": "our DFT code", "values": {"volume": 28.05, "a": 6.956}, "vCPU_hours": 0.057, "longest_run": "Our DFT code, PBE single point (3 atoms, 8×8×8 k-mesh): 12 s on 4 vCPUs (Intel Xeon)"}, {"method": "PBEsol", "program": "our DFT code", "values": {"volume": 26.71, "a": 6.843}, "vCPU_hours": 0.069, "longest_run": "Our DFT code, PBEsol single point with band energies (3 atoms, 7×7×7 k-mesh, bands at 69 k-points): 18 s on 4 vCPUs (AMD EPYC)"}, {"method": "revPBE", "program": "our DFT code", "values": {"volume": 28.62, "a": 7.003}, "vCPU_hours": 0.081, "longest_run": "Our DFT code, revPBE single point (3 atoms, 8×8×8 k-mesh): 17 s on 4 vCPUs (AMD EPYC)"}, {"method": "RPBE", "program": "our DFT code", "values": {"volume": 28.85, "a": 7.022}, "vCPU_hours": 0.1, "longest_run": "Our DFT code, RPBE single point with band energies (3 atoms, 7×7×7 k-mesh, bands at 68 k-points): 17 s on 4 vCPUs (AMD EPYC)"}], "GGAs with dispersion forces": [{"method": "BEEF-vdW", "program": "VASP 6.6.1", "values": {"volume": 28.77, "a": 7.015}}, {"method": "optB86b-vdW", "program": "VASP 6.6.1", "values": {"volume": 27.31, "a": 6.894}}, {"method": "optB88-vdW", "program": "VASP 6.6.1", "values": {"volume": 27.9, "a": 6.944}}, {"method": "PBE+D3", "program": "our DFT code", "values": {"volume": 26.93, "a": 6.862}, "vCPU_hours": 0.076, "longest_run": "Our DFT code, PBE+D3 single point (3 atoms, 8×8×8 k-mesh): 13 s on 4 vCPUs (AMD EPYC)"}, {"method": "rev-vdW-DF2", "program": "VASP 6.6.1", "values": {"volume": 27.44, "a": 6.906}}, {"method": "revPBE+D3", "program": "our DFT code", "values": {"volume": 26.52, "a": 6.827}, "vCPU_hours": 0.072, "longest_run": "Our DFT code, revPBE+D3 single point (3 atoms, 8×8×8 k-mesh): 12 s on 4 vCPUs (AMD EPYC)"}, {"method": "rVV10", "program": "VASP 6.6.1", "values": {"volume": 28.77, "a": 7.015}}, {"method": "vdW-DF-cx", "program": "VASP 6.6.1", "values": {"volume": 26.85, "a": 6.855}}, {"method": "vdW-DF2", "program": "VASP 6.6.1", "values": {"volume": 30.88, "a": 7.183}}, {"method": "vdW-DF3-opt2", "program": "VASP 6.6.1", "values": {"volume": 27.32, "a": 6.896}}], "meta-GGAs": [{"method": "LAK", "program": "VASP 6.6.1", "values": {"volume": 29.6, "a": 7.082}}, {"method": "MS2", "program": "VASP 6.6.1", "values": {"volume": 26.86, "a": 6.856}}, {"method": "revTPSS", "program": "VASP 6.6.1", "values": {"volume": 27.0, "a": 6.868}}, {"method": "r²SCAN", "program": "our DFT code", "values": {"volume": 27.67, "a": 6.924}, "vCPU_hours": 0.077, "longest_run": "Our DFT code, r²SCAN single point (3 atoms, 8×8×8 k-mesh): 19 s on 4 vCPUs (AMD EPYC)"}, {"method": "r²SCAN", "program": "VASP 6.6.1", "values": {"volume": 27.66, "a": 6.924}}, {"method": "r²SCAN+D3", "program": "our DFT code", "values": {"volume": 27.17, "a": 6.883}, "vCPU_hours": 0.064, "longest_run": "Our DFT code, r²SCAN+D3 single point (3 atoms, 8×8×8 k-mesh): 14 s on 4 vCPUs (AMD EPYC)"}, {"method": "r²SCAN+D4", "program": "our DFT code", "values": {"volume": 27.42, "a": 6.903}, "vCPU_hours": 0.094, "longest_run": "Our DFT code, r²SCAN+D4 single point with band energies (3 atoms, 7×7×7 k-mesh, bands at 69 k-points): 20 s on 4 vCPUs (Intel Xeon)"}, {"method": "r²SCAN+rVV10", "program": "our DFT code", "values": {"volume": 27.24, "a": 6.888}, "vCPU_hours": 0.053, "longest_run": "Our DFT code, r²SCAN+rVV10 single point (3 atoms, 5×5×5 k-mesh, spin-polarised): 8 s on 4 vCPUs (AMD EPYC)"}, {"method": "SCAN", "program": "VASP 6.6.1", "values": {"volume": 27.23, "a": 6.888}}], "hybrid functionals": [{"method": "B3LYP", "program": "our DFT code", "values": {"volume": 28.95, "a": 7.03}, "vCPU_hours": 0.53, "longest_run": "Our DFT code, B3LYP single point with band energies (3 atoms, 6×6×6 k-mesh, bands at 1 k-point): 30 s on 16 vCPUs (AMD EPYC)"}, {"method": "HSE06", "program": "our DFT code", "values": {"volume": 27.46, "a": 6.907}, "vCPU_hours": 0.44, "longest_run": "Our DFT code, HSE06 single point (3 atoms, 5×5×5 k-mesh, spin-polarised): 34 s on 16 vCPUs (AMD EPYC)"}, {"method": "HSE06+D3", "program": "our DFT code", "values": {"volume": 25.89, "a": 6.773}, "vCPU_hours": 0.4, "longest_run": "Our DFT code, HSE06+D3 single point (3 atoms, 5×5×5 k-mesh, spin-polarised): 21 s on 16 vCPUs (AMD EPYC)"}, {"method": "HSEsol", "program": "our DFT code", "values": {"volume": 26.62, "a": 6.836}, "vCPU_hours": 0.65, "longest_run": "Our DFT code, HSEsol single point (3 atoms, 5×5×5 k-mesh, spin-polarised): 37 s on 16 vCPUs (AMD EPYC)"}, {"method": "PBE0", "program": "our DFT code", "values": {"volume": 27.47, "a": 6.908}, "vCPU_hours": 0.45, "longest_run": "Our DFT code, r²SCAN single point (3 atoms, 8×8×8 k-mesh): 19 s on 4 vCPUs (AMD EPYC)"}, {"method": "r²SCAN0", "program": "our DFT code", "values": {"volume": 27.37, "a": 6.899}, "vCPU_hours": 0.49, "longest_run": "Our DFT code, r²SCAN0 single point (3 atoms, 5×5×5 k-mesh, spin-polarised): 24 s on 16 vCPUs (AMD EPYC)"}, {"method": "r²SCANh", "program": "our DFT code", "values": {"volume": 27.54, "a": 6.913}, "vCPU_hours": 0.52, "longest_run": "Our DFT code, r²SCANh single point (3 atoms, 5×5×5 k-mesh, spin-polarised): 28 s on 16 vCPUs (AMD EPYC)"}]}, "without_a_value": [{"methods": ["OFR2 in VASP"], "why": "Our set-up doesn't run it."}]}